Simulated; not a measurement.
{"formula": "Sc6Zn2CO", "space_group": "Fm-3m", "property": "plasma frequency and Fermi velocity", "method": {"name": "r²SCAN", "program": "The DFT code and BoltzTraP2 26.3.1", "known_error": "In our tests on 28 metals, its plasma frequencies missed the measured ones by 13% in the median and were mostly too high, most of all in the magnets Fe and FeSn, at 1.7 and 2.6 times the measured."}, "notes": ["BoltzTraP2 interpolated the bands from 286 irreducible k-points. The sums over the Fermi surface are at 300 K, without spin–orbit coupling. The plasma frequency is Drude's, unscreened. All electrons are taken to have one mean free path λ, which isn't calculated. Correlations that make electrons heavier are left out."], "caution": "Some of these results are doubtful; see the notes after them.", "values": {"plasma_frequency_eV": 0.57, "rms_fermi_velocity_1e5_m_per_s": 1.11, "resistivity_times_mean_free_path_1e-16_ohm_m2": 186}, "structure": {"cell": {"a": 8.839}, "sites": [["Sc", "24e", 0.2488, 0, 0], ["Zn", "8c", 0.25, 0.25, 0.25], ["C", "4a", 0, 0, 0], ["O", "4b", 0.5, 0.5, 0.5]], "relaxed_in": "r²SCAN", "starting_structure": "a calculated one from the Alexandria database"}, "ground_state": {"method": "r²SCAN", "program": "dft", "energy_above_hull_meV_per_atom": 0, "magnetic_order": "none"}, "notes_on_the_results": {"notes": ["On their own k-mesh, these sums have 0.17 states per eV and atom at the Fermi level.", "In this method it has few carriers, whose number rests on a slight overlap of the bands, so these figures are only rough."]}, "run_times": {"this_property": ["r²SCAN single point with band energies, 2 runs (10 atoms, 7×7×7 k-mesh): 10 s (bands at 22 k-points) and 13 s (bands at 56 k-points) on 4 vCPUs (AMD EPYC).", "r²SCAN single point with band energies, 5 runs (10 atoms, 7×7×7 k-mesh): from 8 s (bands at 120 k-points) to 14 s (bands at 320 k-points) on 16 vCPUs (AMD EPYC), summing to 56 s.", "BoltzTraP2, band interpolation and Boltzmann transport, 4 runs (10 atoms, 8 bands): from 3 s (22 irreducible k-points) to 6 s (286 irreducible k-points) on 4 vCPUs (AMD EPYC), summing to 16 s.", "Together these used 18 vCPU-minutes."]}}